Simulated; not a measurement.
{"formula": "CsSiH5", "space_group": "Imma", "property": "Bader charges", "method": {"name": "r²SCAN, with Bader's analysis of the density", "program": "our DFT code", "known_error": "In our tests on over 100 crystals, our DFT code's and VASP's mean charges of an element differed by 0.01 e in the median, and by about 0.3 e at most, in perchlorates, where our DFT code's match a calculation with all the electrons."}, "notes": ["Sites are numbered by element in the order of the structure's list, and are given only where an element's atoms differ by 0.05 e or more.", "A Bader charge is not an oxidation state: in a salt it's usually smaller, and in an alloy it also counts how the atoms share the space.", "Our own script averages the atoms' charges, and gives any maximum of the density on a bond between two like atoms of a non-metal or metalloid to those atoms.", "The remaining notes are on the crystal's structure and ground state.", "The gap in r²SCAN is typically 20 to 30% too narrow, by our tests."], "values": {"mean_charges_e": {"Cs": 0.85, "Si": 2.7, "H": -0.71}, "charges_of_unlike_sites_e": {"H1": -0.67, "H2": -0.71, "H3": -0.73}, "mean_basin_volumes_Å3": {"Cs": 37.0, "Si": 5.3, "H": 11.6}}, "structure": {"cell": {"a": 5.283, "b": 10.068, "c": 7.841}, "sites": [["Cs", "4a", 0, 0, 0], ["Si", "4e", 0, 0.25, 0.4045], ["H", "4c", 0.25, 0.25, 0.25], ["H", "8h", 0, 0.0983, 0.3736], ["H", "8i", 0.2154, 0.25, 0.5375]], "relaxed_in": "r²SCAN", "starting_structure": "a calculated one from the Alexandria database"}, "ground_state": {"method": "r²SCAN", "program": "our DFT code", "energy_above_hull_meV_per_atom": 45, "magnetic_order": "none"}, "notes_on_the_results": {"notes": ["The basins leave out 4% of the cell, where the density is under 0.001 electrons per bohr³."]}, "run_times": {"this_property": ["Our DFT code, r²SCAN single point with Bader charges (14 atoms, 192 k-points): 25 s on 4 vCPUs (Intel Xeon)."]}}